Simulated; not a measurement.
{"formula": "PdPt4Cu4", "space_group": "I4/mmm", "property": "plasma frequency and Fermi velocity", "method": {"name": "r²SCAN", "program": "The DFT code and BoltzTraP2 26.3.1", "known_error": "In our tests on 28 metals, its plasma frequencies missed the measured ones by 13% in the median and were mostly too high, most of all in the magnets Fe and FeSn, at 1.7 and 2.6 times the measured."}, "notes": ["BoltzTraP2 interpolated the bands from 430 irreducible k-points. The sums over the Fermi surface are at 300 K, without spin–orbit coupling. The plasma frequency is Drude's, unscreened. All electrons are taken to have one mean free path λ, which isn't calculated. Correlations that make electrons heavier are left out."], "values": {"plasma_frequency_eV": 5.41, "rms_fermi_velocity_1e5_m_per_s": 5.22, "resistivity_times_mean_free_path_1e-16_ohm_m2": 9.74, "lowest_plasma_frequency_eV": 5.17, "highest_plasma_frequency_eV": 5.87, "resistivity_times_mean_free_path_along_best_axis_1e-16_ohm_m2": 8.67, "resistivity_times_mean_free_path_along_worst_axis_1e-16_ohm_m2": 10.4}, "structure": {"cell": {"a": 8.001, "c": 3.862}, "sites": [["Pd", "2a", 0, 0, 0], ["Pt", "8h", 0.3299, 0.3299, 0], ["Cu", "8i", 0.3402, 0, 0]], "relaxed_in": "r²SCAN", "starting_structure": "a calculated one from the Alexandria database"}, "ground_state": {"method": "r²SCAN", "program": "dft", "energy_above_hull_meV_per_atom": 54, "magnetic_order": "none"}, "notes_on_the_results": {"notes": ["The plasma frequency is 5.17 eV in the ab plane and 5.87 along c, with a root mean square of 5.41. On their own k-mesh, these sums have 0.56 states per eV and atom at the Fermi level.", "The resistivity times λ is 10.4 × 10⁻¹⁶ Ω m² in the ab plane and 8.67 along c, with a harmonic mean of 9.74."]}, "run_times": {"this_property": ["r²SCAN single point with band energies, 2 runs (9 atoms, 360 k-points): 17 s (bands at 78 k-points) and 17 s (bands at 159 k-points) on 4 vCPUs (AMD EPYC).", "r²SCAN single point with band energies, 3 runs (9 atoms, 360 k-points): from 10 s (bands at 320 k-points) to 21 s (bands at 430 k-points) on 16 vCPUs, summing to 45 s.", "BoltzTraP2, band interpolation and Boltzmann transport, 3 runs (9 atoms, 7 bands): from 9 s (78 irreducible k-points) to 9 s (430 irreducible k-points) on 4 vCPUs (AMD EPYC), summing to 27 s.", "Together these used 16 vCPU-minutes."]}}